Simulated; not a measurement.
{"formula": "SrY2Si3O10", "space_group": "P-1", "property": "point defect", "of": {"defect": "Zr on Y's site", "site": ["Y", "2i", 0.3406, 0.237, 0.6903]}, "method": {"name": "r²SCAN supercell at one k-point, searched from several starting structures in PBEsol, corrected for its size, and set against HSE06's band edges", "program": "VASP 6.6.1, with our DFT code for the band edges and the permittivity, and pydefect 0.10.1 for the correction"}, "notes": ["Where Zr has a partly filled d or f shell, its levels are less sure, since r²SCAN misplaces such a shell.", "The remaining notes are on the crystal's structure and ground state.", "The gap in r²SCAN is typically 20 to 30% too narrow, by our tests."], "values": {"host_band_gap_eV": 6.82, "stable_charges": [1, 0, -1, -2], "transition_levels": [{"charges": "+1/0", "above_valence_band_eV": 5.49, "below_conduction_band_eV": 1.33}, {"charges": "0/-1", "above_valence_band_eV": 6.25, "below_conduction_band_eV": 0.56}, {"charges": "-1/-2", "above_valence_band_eV": 6.35, "below_conduction_band_eV": 0.46}], "formation_energy_with_fermi_level_at_valence_band_top_eV": {"+1": -3.93, "0": 1.55, "-1": 7.8, "-2": 14.16, "-3": 21.14}, "formation_energy_with_fermi_level_in_mid_gap_eV": -0.52, "growth_for_these_energies": {"favours_the_defect": "most", "chemical_potentials_from_elements_at_0_K_eV": {"Zr": -1.96, "Y": -3.07}, "in_equilibrium_with": ["solid SrSiO₃ from the Materials Project", "solid ZrSi from the Materials Project", "solid ZrSiO₄ from the Materials Project"]}, "unpaired_electrons": {"+1": 0, "0": 1, "-1": 0, "-2": 1}, "capture_of_a_carrier": {"charge_before": 0, "captures": "hole", "zero_phonon_line_eV": 5.49, "relaxation_energy_eV": 1.19, "mean_phonon_energy_meV": 78, "huang_rhys_factor": 15.2, "classical_barrier_to_nonradiative_capture_eV": 3.89, "emission_peak_if_radiative_eV": 4.3, "emission_width_at_300_K_eV": 0.75}}, "structure": {"cell": {"a": 6.763, "b": 6.901, "c": 9.281, "alpha": 72.31, "beta": 86.39, "gamma": 88.05}, "sites": [["Sr", "2i", 0.0977, 0.4057, 0.3179], ["Y", "2i", 0.3406, 0.237, 0.6903], ["Y", "2i", 0.3609, 0.7458, 0.9927], ["Si", "2i", 0.1651, 0.8583, 0.3319], ["Si", "2i", 0.1726, 0.2272, 0.0412], ["Si", "2i", 0.3791, 0.755, 0.6273], ["O", "2i", 0.0303, 0.2781, 0.618], ["O", "2i", 0.0329, 0.7088, 0.0371], ["O", "2i", 0.1153, 0.0855, 0.2195], ["O", "2i", 0.2397, 0.8859, 0.4883], ["O", "2i", 0.2698, 0.5445, 0.7169], ["O", "2i", 0.3184, 0.3994, 0.0656], ["O", "2i", 0.3226, 0.1029, 0.9546], ["O", "2i", 0.3308, 0.7427, 0.2506], ["O", "2i", 0.3862, 0.8945, 0.7404], ["O", "2i", 0.4116, 0.2929, 0.4482]], "relaxed_in": "r²SCAN", "starting_structure": "a measured one from the Crystallography Open Database"}, "ground_state": {"method": "r²SCAN", "program": "our DFT code", "energy_above_hull_meV_per_atom": 0, "magnetic_order": "none"}, "notes_on_the_results": {"notes": ["Charges from +1 to −3 were calculated, in a supercell of 64 atoms whose images lie 9.5 Å apart. There, at one mean-value k-point, away from Γ, VASP relaxed 22 defect structures with PBEsol, and then, with r²SCAN, the best at each charge that the defect held. A relaxation stops, often at its first step in the second functional, once it is predicted to gain under 4 meV more in the first or 8 meV in the second, and that gain is counted. One that runs out of steps may have up to 50 meV left. The size correction (after Kumagai and Oba) uses a static permittivity of 8.7 to 11.2 by axis. Of two sites it is on the one that is lowest at a charge of +1, by 0.52 eV in PBEsol. Its other charges were started only there, and on another site its levels may differ.", "Aligned by the mean electrostatic potential, HSE06's valence-band top lies 0.81 eV below r²SCAN's, and its conduction-band bottom 0.26 eV above r²SCAN's, whose gap is 5.74 eV with the supercell's settings. Unless it is said below, a deep level stays put while those edges move, so its depth changes by that edge's shift.", "At a charge of +1, it has 6 O at 2.03 to 2.19 Å, where Y had 6 O at 2.19 to 2.34 Å. At a charge of 0, with one unpaired electron and 86% of the atoms' spin on one Zr, it has 6 O at 2.13 to 2.31 Å, where Y had 6 O at 2.19 to 2.34 Å. At a charge of −1, it has 6 O at 2.13 to 2.40 Å, where Y had 6 O at 2.19 to 2.34 Å, and lies 0.4 Å off the site. At a charge of −2, with one unpaired electron and 77% of the atoms' spin on one Zr, it has 6 O at 2.10 to 2.45 Å, where Y had 6 O at 2.19 to 2.34 Å, and lies 0.4 Å off the site.", "At a charge of 0 the defect can capture a hole from the valence-band top, which frees 5.49 eV. The atoms then move, by 2.0 amu^½ Å in mass-weighted distance, and give 1.19 eV to phonons, so the emission peaks at 4.30 eV. Of that relaxation, 0.47 eV is the correction for the cell's size, mostly for the ions' polarisation beyond it. The motion and its forces are only those within the cell. By the forces that set off that motion, the phonons' mean energy is 78 meV, and so the Huang–Rhys factor is 15. That makes the band 0.72 eV wide at half its height in the cold, and 0.75 eV at 300 K. The two states' parabolas cross 3.9 eV up, which is the classical barrier to capture without light. Any error in HSE06's gap passes into these energies. Stiff modes rule the phonons' mean energy, so the Huang–Rhys factor is a lower bound. The hole is taken from its band's edge, though by this method it first traps itself in this crystal, by 1.02 eV, which would lower the zero-phonon line by as much. In our tests in GaN, this method's emission peaks were 0.15 to 0.9 eV too low.", "O₂ is taken as no richer than at 1000 K and 1 bar, and all else is at 0 K. With the Fermi level less than 3.93 eV above the valence-band top its energy is below zero, so it would form until it had pushed the Fermi level back.", "By this method, the last electron at a charge of −1 and −2 is bound hardly more deeply, if at all, than one that traps itself in the perfect crystal, which gains 0.49 eV with its self-interaction avoided. So it may belong or pass to the host, and those charges may not be stable. The charge −1 is stable by only 0.05 eV, which is within this method's error, so it may not be stable at all. Only the nearest neighbours are listed, so longer bonds may be left out. HSE06 often makes so wide a gap too narrow, by a few tenths of an eV or, in the widest, by over 2 eV, so levels may lie further from one edge or both than is given, and one just inside the true gap may be missed. The edges' error also passes into the formation energies of charged states, and of those with a shallow or localised carrier."], "on_the_method": {"known_error": "Twenty donors' levels were 0.15 eV from measured ones on average, but the seven deeper than 0.1 eV were 0.4 off and the worst 1.4; formation energies were 0.5 eV off for Schottky and Frenkel pairs, nearly all in halides, and a like calculation of neutral oxygen vacancies was 0.8 eV off."}}, "run_times": {"this_property": ["Our DFT code, r²SCAN single point (32 atoms, 24 k-points): 6 s on 16 vCPUs (AMD EPYC).", "Our DFT code, HSE06 single point with band energies (32 atoms, 18 k-points, bands at 1 k-point): 2.8 min on 16 vCPUs (AMD EPYC).", "Our DFT code, r²SCAN single point with band energies (32 atoms, 54 k-points, bands at 4 k-points): 13 s on 16 vCPUs (Intel Xeon).", "Our DFT code, r²SCAN DFPT Γ-point phonons, permittivity and Born charges with their ground state (32 atoms, 24 k-points, further k-points of its own for the field's response): 86 s on 16 vCPUs (AMD EPYC).", "pydefect, finite-size charge corrections, 25 runs: 2 to 4 s each on 4 vCPUs (AMD EPYC), summing to 56 s.", "Its runs, timed or not, include those on the perfect crystal, and any on an element, but not those behind its hull of competing phases."]}}